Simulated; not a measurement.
{"formula": "SiS2", "space_group": "Ibam", "property": "relaxed structure and ground state", "method": {"name": "r²SCAN-L", "program": "VASP 6.6.1", "in_general": "The crystal is relaxed with density functional theory in VASP, a plane-wave PAW code, using r²SCAN-L, a meta-GGA functional that takes the density's Laplacian in place of the orbitals' kinetic energy, with spin. DFT starts from a learned potential's guess (PET-MAD or PET-OMat) where that lies near the starting structure, and from the starting structure too where the guess goes far. A few collinear magnetic orders are tried wherever a moment survives, and the relaxation keeps the starting symmetry unless such an order lowers it. All this is at 0 K, for perfectly ordered crystals, without zero-point energy, spin–orbit coupling, a Hubbard U or long-range dispersion forces. VASP gives the energies, forces and stresses, and our own optimiser moves the atoms and the cell, with the stress corrected for the finite cutoff. With moments it converges badly in VASP at these settings. In our tests on 16 small magnets a tenth of its runs failed, and only four crystals had a result after four or more hours on 16 CPUs. Four elements that it doesn't take here converged in it to energies that seem too low by over 0.1 eV per atom, and a compound could do the same.", "caveats": ["In our tests this functional took one or more elements, which it isn't run on, to energies that seem too low by over 0.1 eV per atom. A compound could do the same."]}, "values": {"volume_Å3_per_atom": 25.93, "density_g_per_cm3": 1.97, "formation_energy_eV_per_atom": -0.705, "band_gap_eV": 3.06, "least_direct_gap_eV": 3.32, "magnetic_order": "none"}, "structure": {"cell": {"a": 5.732, "b": 9.771, "c": 5.555}, "sites": [["Si", "4a", 0, 0, 0.25], ["S", "8j", 0.202, 0.1156, 0]], "relaxed_in": "r²SCAN-L", "starting_structure": "a measured one from the Crystallography Open Database", "before_relaxation": {"space_group": "Ibam", "cell": {"a": 5.6, "b": 9.55, "c": 5.53}, "sites": [["Si", "4a", 0, 0, 0.25], ["S", "8j", 0.208, 0.119, 0]]}}, "measured": ["Measured at an unlisted temperature: a = 5.600 Å, b = 9.550 Å and c = 5.530 Å (Zintl and Loosen, Zeitschrift für Physikalische Chemie, 1935; COD 1010272). Cells that old were often given in kX units, and so may be 0.2% too short. The relaxed volume is 5.2% larger. In the measured cell, the relaxed fractional coordinates put every atom within 0.05 Å of its measured place."], "notes_on_the_results": {"notes": ["Relaxed SiS₂: space group Ibam, 6 atoms in the primitive cell, 25.93 Å³ per atom, 1.97 g/cm³", "Neighbours: Si has 4 S at 2.13 Å [SiS₄ tetrahedron, angles 99 to 116°]. S has 2 Si at 2.13 Å (81° apart). The shortest Si–Si distance is 2.78 Å.", "The strongest bonds, judged by their lengths, form chains, and the shortest contact between those is S–S at 3.86 Å.", "Formation energy: −0.705 eV per atom, from Si (space group Fd-3m) and orthorhombic S₈ (space group Fddd).", "Magnetism: no moments survive from a start with parallel spins.", "Band gap (r²SCAN-L): 3.06 eV, indirect, from a point near k = (0.56, 0, 0) to a point near k = (0, 1, 0.2). The least direct gap is 3.32 eV, at the zone-boundary point k = (0, 1, 0). Here k is in the reciprocal axes of the conventional cell."]}, "run_times": {"this_calculation": ["VASP, r²SCAN-L single point (6 atoms, 32 k-points, spin-polarised, light settings): 50 s on 4 vCPUs (Intel Xeon).", "The learned potential PET-OMat, finite-difference Hessian to precondition DFT's relaxation, 2 runs (6 atoms): 7 to 12 s each on 4 vCPUs.", "VASP, r²SCAN-L relaxation (6 atoms, 32 k-points, 5 steps): 3.0 min on 4 vCPUs (AMD EPYC).", "VASP, r²SCAN-L relaxation (6 atoms, 128 k-points, 3 steps): 2.1 min on 16 vCPUs (Intel Xeon).", "VASP, r²SCAN-L single point with band energies (6 atoms, 72 k-points, bands at 109 k-points): 1.9 min on 4 vCPUs (AMD EPYC).", "Together these used 58 vCPU-minutes."]}}